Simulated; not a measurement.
{"formula": "LaSb5O12", "space_group": "R-3m", "property": "surface energy and band edges", "of": {"face": "(0 0 0 1)", "termination": "half a plane of La, with Sb at 0.24 Å beneath it as cut"}, "method": {"name": "r²SCAN on a slab, with HSE06 for the band edges that are marked so", "program": "dft", "known_error": "In our tests on ten faces, ionisation energies were on average 0.4 eV off in HSE06 and 0.8 in r²SCAN, and up to 1.1 and 1.7 too low (MgO), and seven faces' affinities 0.3 and 0.4 eV off on average, and up to 0.9 and 1.2; the surface energy is untested."}, "notes": ["The band edges are the crystal's own, and leave out the face's states in the gap.", "The cut leaves half of one plane on each side, and a face that ends in a whole plane can have very different values.", "The cut breaks 13.0 La–O (2.68 to 2.72 Å) and 13.0 Sb–O (1.98 Å) bonds per nm², for the two new faces together.", "The slab is bare and stoichiometric. A learned potential (PET-OMat) chose its cut and starting positions, from which r²SCAN relaxed it, with its middle held. A reconstruction may have been missed.", "The values leave out spin–orbit coupling.", "The remaining notes are on the crystal's structure and ground state.", "The gap in r²SCAN is typically 20 to 30% too narrow, by our tests."], "caution": "Some of these results are doubtful; see the notes after them.", "structure": {"cell": {"a": 7.306, "c": 16.551}, "sites": [["La", "3a", 0, 0, 0], ["Sb", "6c", 0, 0, 0.3476], ["Sb", "9d", 0.5, 0, 0.5], ["O", "18h", 0.1247, 0.8753, 0.1338], ["O", "18h", 0.1316, 0.8684, 0.7167]], "relaxed_in": "r²SCAN", "starting_structure": "a measured one from the Crystallography Open Database", "slab": {"atoms": 108, "thickness_A": 16.6, "surface_cell": {"a": 7.31, "b": 12.66, "gamma": 90.0}}}, "values": {"surface_energy_J_per_m2": 1.49, "ionisation_energy_eV": 6.21, "electron_affinity_eV": 2.3, "ionisation_energy_hse06_eV": 6.71, "electron_affinity_hse06_eV": 2.01, "gap_at_face_eV": 2.92, "filled_surface_states_above_valence_top_eV": 0.2, "empty_surface_states_below_conduction_bottom_eV": 0.79, "tensile_surface_stress_averaged_over_directions_N_per_m": 0.0, "outer_atoms_move_out_from_slab_middle_A": {"La": -0.18}}, "ground_state": {"method": "r²SCAN", "program": "dft", "energy_above_hull_meV_per_atom": 0, "magnetic_order": "none"}, "notes_on_the_results": {"notes": ["Relaxing forms new Sb–O bonds of 1.92 Å in place of severed ones.", "It moves Sb atoms by up to 2.0 Å, so the values are of a face that has rearranged, and may no longer end as it was cut.", "Another cut of this face, which the learned potential puts about as low or lower, wasn't calculated to the end or failed a check."]}, "run_times": {"this_property": ["The learned potential PET-OMat, first guess at the structure, which DFT may not use (18 atoms): 9 s on 4 vCPUs (Intel Xeon).", "The learned potential PET-OMat, screening and relaxations of candidate slabs, 4 runs (at most 128 atoms): from 3.0 min (1 face) to 7.3 min (12 faces) on 16 vCPUs, summing to 18 min.", "r²SCAN single point, 18 runs: from 10 s (36 atoms, 30 k-points) to 5.2 min (90 atoms, 48 k-points, cell with vacuum) on 16 vCPUs (AMD EPYC), summing to 18 min.", "r²SCAN single point, 6 runs: from 13 s (18 atoms, 45 k-points) to 2.2 min (54 atoms, 9 k-points, cell with vacuum) on 4 vCPUs (AMD EPYC), summing to 4.2 min.", "r²SCAN relaxation in a fixed cell, 6 runs (cell with vacuum): from 46 s (54 atoms, 6 k-points, 7 steps) to 2.4 min (108 atoms, 6 k-points, 6 steps) on 16 vCPUs (AMD EPYC), summing to 8.9 min.", "r²SCAN single point with band energies, 3 runs (cell with vacuum): from 97 s (72 atoms, 9 k-points, bands at 20 k-points) to 2.7 min (108 atoms, 6 k-points, bands at 14 k-points) on 16 vCPUs (AMD EPYC), summing to 6.0 min.", "r²SCAN single point with band energies (18 atoms, 3×3×3 k-mesh, bands at 1 k-point): 9 s on 4 vCPUs (AMD EPYC).", "HSE06 single point with band energies (18 atoms, 3×3×3 k-mesh, bands at 5 k-points): 26 s on 16 vCPUs (AMD EPYC).", "HSE06 single point, 3 runs (cell with vacuum): from 19 min (72 atoms, 2 k-points) to 76 min (54 atoms, 4 k-points) on 16 vCPUs (AMD EPYC), summing to 1.9 h.", "Together these used 44 vCPU-hours.", "These runs were for 6 cuts of its faces together."]}}